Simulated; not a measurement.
{"formula": "Pd4Pt2Cu3", "space_group": "C2/m", "property": "orbital make-up of the electronic states", "method": {"name": "r²SCAN, with Löwdin's projections of the states", "program": "our DFT code", "known_error": "In our tests on 61 crystals, our DFT code and VASP agreed within 0.05 eV on a centre and 1 point on a share nine times in ten, but another choice of orbitals often changes a share by 10 to 60% of itself, and typically moves a centre by 0.1 eV, or by 0.3 for an early metal's d and 0.7 for a metal's p."}, "notes": ["Our DFT code projects the states on free atoms' orbitals, made orthogonal by Löwdin's method, and our own script averages over energy, so counts and shares are approximate.", "A shell's centre is the mean energy of the middle 80% of its filled states, over all its element's atoms, and its marks are the means around their 10% and 90% points. Its count includes its share of the bonds, so a formally empty shell has one too.", "Energies are from the Fermi level, and states are counted down to −12 eV. A shell may have gaps between its marks, so its centre is a mean and needn't be a level. Weight in a distant band can pull a mark far out, and the centre too.", "Densities of states are of both spins, and are converged to about 5%, except beside narrow peaks and in dips. Those at the Fermi level are averaged over about 0.1 eV, so beside a steep edge they take in its tail.", "The rest of the states lies in shells that aren't named, such as most elements' outer s, or in no orbital, as between the atoms. Most metals' empty p shells aren't projected on, so their neighbours' counts and shares take in part of that weight.", "These states are calculated without spin–orbit coupling, which would split Pt 5d."], "structure": {"cell": {"a": 13.531, "b": 2.733, "c": 8.973, "beta": 130.86}, "sites": [["Pd", "4i", 0.0302, 0, 0.6934], ["Pd", "4i", 0.3439, 0, 0.6741], ["Pt", "4i", 0.3129, 0, 0.9494], ["Cu", "2a", 0, 0, 0], ["Cu", "4i", 0.3431, 0, 0.3806]], "relaxed_in": "r²SCAN", "starting_structure": "a calculated one from the Alexandria database"}, "values": {"filled_shells": {"Pd 4d": {"electrons_per_atom": 9.4, "centre_eV": -2.47, "lower_mark_eV": -4.6, "upper_mark_eV": -0.4}, "Pt 5d": {"electrons_per_atom": 9.0, "centre_eV": -3.04, "lower_mark_eV": -5.4, "upper_mark_eV": -0.5}, "Cu 3d": {"electrons_per_atom": 9.7, "centre_eV": -2.16, "lower_mark_eV": -3.9, "upper_mark_eV": -0.8}}, "states_at_the_fermi_level_per_eV_per_atom": 1.16, "mean_states_per_eV_per_atom_in_ranges_from_the_fermi_level": {"−1.5 to 0 eV": 1.91, "−0.3 to 0 eV": 1.9, "0 to 0.3 eV": 0.65, "0 to 1.5 eV": 0.35}, "shares_at_the_fermi_level_percent": {"Pd 4d": 47, "Pt 5d": 31, "Cu 3d": 15, "the rest": 7}, "states_at_the_fermi_level_per_eV_per_atom_of_its_element": {"Pd 4d": 1.23, "Pt 5d": 1.61, "Cu 3d": 0.53}}, "ground_state": {"method": "r²SCAN", "program": "our DFT code", "energy_above_hull_meV_per_atom": 41, "magnetic_order": "none"}, "notes_on_the_results": {"notes": ["Within 1.5 eV of the Fermi level the density of states, per eV and atom and averaged over about 0.1 eV, is highest (2.25) at −1.20 eV. Within 1.5 eV of the Fermi level it is lowest (0.27) at the upper end of that range."]}, "run_times": {"this_property": ["Our DFT code, r²SCAN single point with density of states (9 atoms, 14×14×14 k-mesh, 25×25×25 k-mesh for the density of states): 6.2 min on 16 vCPUs (Intel Xeon)."]}}